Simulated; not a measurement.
{"step": "PF2O* → PF2* + O*", "face": "Ru(0001)", "about": "Part of a network of reactions for the thermal atomic layer deposition of Ru on itself. The slab was cut from the crystal at rev-vdW-DF2's lattice (a = 2.711, c = 4.276 Å), and is 6.4 Å thick, with its lowest 50% of atoms held. In rev-vdW-DF2's tests of this slab with Cl, CO and an adatom, a finer k-mesh than the energies' moved an energy of adsorption by up to 0.01 eV (0.5%), a wider cell (where the site was the same) by 0.01 eV (0.6%), and more held layers by 0.07 eV (3.3%), where the percentages are of those energies' mean size.", "method": "Plane-wave PAW DFT in our DFT code. rev-vdW-DF2 made the structures and vibrations, from starts that learned potentials proposed, and r²SCAN+rVV10, optB88-vdW and RPBE are single points on those structures. optB88-vdW is close kin to rev-vdW-DF2, so their agreement shows little, and RPBE has no dispersion, so it binds large fragments too weakly. A star marks what is adsorbed. Each fragment is alone in its cell on a clean face, where a film that grows is crowded and rough. Energies are electronic, with no zero-point energy unless they say so. The slab is Ru64, with its lowest 32 atoms held, in a cell of 1.02 nm² by 22.5 Å, with a dipole correction. Its k-mesh is 2×2 shifted for structures and 3×3 shifted for energies, which are extrapolated from a Gaussian smearing of 0.2 eV. Each energy had a search for lower electronic states. rev-vdW-DF2's also tested for a magnet, and the other methods have spin only where it found one. Wavenumbers are with the slab held still, so by the reduced mass the stretch of a bond to one of its atoms is too low, by up to about half where that atom is much the lighter. Reactants and products are each at their lowest found, and apart, from runs that aren't among those timed here. Atoms count as bonded within 1.22 times the sum of their covalent radii plus 0.1 Å, and hollows of different stacking aren't told apart.", "search": "The learned potential PET-MAD began 18 scans and 40 guesses with the bonds half made, and refined the lowest, which it also tried at 24 other places. Another learned potential climbed from 32 copies of the lowest tops. DFT tried 2 of the lowest paths, and a lower one may exist. Moves between sites and conformers are taken to be faster than the step. One calculator jumped between all these structures, which is the likely cause of any warning on its trajectory's energy.", "known_errors": ["Against 15 barriers of small molecules on Ru, Rh, Ir and NiAl, derived from measurements (three are those of functionals that match molecular beams, one of them RPBE), the mean absolute error was 0.41 eV (46% of the mean size) in rev-vdW-DF2, 0.50 (55%) in r²SCAN+rVV10, 0.35 (39%) in optB88-vdW and 0.16 (18%) in RPBE. On average rev-vdW-DF2 put the 7 from the gas 0.56 eV (77%) too low, the 5 splittings on the surface 0.29 eV (31%) too low and the 3 recombinations 0.28 eV (22%) too high. In rev-vdW-DF2, 29 differences between them of over 0.2 eV (0.87 on average) were 58% off, and 86% had the right sign. So rev-vdW-DF2 missed our pass mark (0.2 eV and 25%, with differences under 50% off and 85% right in sign). RPBE met it. Trends between faces are barely tested. No measured case had a halogen, a precursor or a large ligand, or was on Mo or a silicide.", "A random 162 steps were searched again on PET-MAD alone, about three times as hard and from another seed. In rev-vdW-DF2 its top was over 0.1 eV lower (about 14% of a typical barrier) in 24, and that much higher in 11. Only 10 of the lower ones were converged saddles that lead to the products, and those were at most 0.5 eV lower.", "As a test of the program alone, VASP made r²SCAN+rVV10 single points on the same structures for 1099 steps of smaller fragments without spin. Its barriers differed from our DFT code's by a mean 0.004 eV (0.6% of their mean size), and by at most 0.03."], "outcome": "The top is a saddle that was converged on DFT's forces, with a negative curvature along its mode. DFT relaxations from its two sides gave the structures before and after it. Those could stop at 0.05 eV/Å, so either may be a shelf and no true minimum.", "top_above_the_reactants_eV": {"rev-vdW-DF2": 1.11, "r²SCAN+rVV10": 1.25, "optB88-vdW": 1.16, "RPBE": 1.21, "range": "0.14 eV, 12% of their mean size (0.14 eV without RPBE)"}, "reaction_energy_eV": {"rev-vdW-DF2": -0.31, "r²SCAN+rVV10": -0.29, "optB88-vdW": -0.27, "RPBE": -0.23, "range": "0.08 eV, 29% of their mean size (0.04 eV without RPBE)", "signs": "agree"}, "rates": {"about": "By transition-state theory, at kT/h over the highest in free energy of the top and the two sides, with no tunnelling, diffusion or count of equivalent paths. Where two fragments meet, a constant is per site, and is to be multiplied by both coverages. The adsorbate's atoms vibrate harmonically on a rigid slab, with imaginary modes and those under 50 cm⁻¹ raised to that, which understates the entropy of what is loosely bound.", "°C": [200, 300, 400], "forward": {"rev-vdW-DF2_zero_point_change_to_the_top_eV": -0.05, "rev-vdW-DF2_prefactor_over_the_top_at_300_°C_per_s": "4.8e+12", "log10_rate_constant_per_s": {"rev-vdW-DF2": [1.3, 3.4, 4.8], "r²SCAN+rVV10": [-0.2, 2.1, 3.7], "optB88-vdW": [0.8, 2.9, 4.4], "RPBE": [0.3, 2.5, 4.0], "range": [1.5, 1.3, 1.1], "range_without_RPBE": [1.5, 1.3, 1.1]}}, "backward": {"rev-vdW-DF2_zero_point_change_to_the_top_eV": -0.02, "rev-vdW-DF2_prefactor_over_the_top_at_300_°C_per_s": "5.9e+12", "log10_rate_constant_per_s": {"rev-vdW-DF2": [-2.1, 0.5, 2.3], "r²SCAN+rVV10": [-3.5, -0.6, 1.4], "optB88-vdW": [-2.2, 0.4, 2.3], "RPBE": [-2.3, 0.3, 2.2], "range": [1.4, 1.1, 0.9], "range_without_RPBE": [1.4, 1.1, 0.9]}}}, "in_rev-vdW-DF2": {"apart": {"PF2O*": "O to 2 Ru; P to 3 Ru", "PF2*": "P to 3 Ru", "O*": "O to 3 Ru"}, "along_the_path": {"before": {"eV_against_the_top_on_the_structures_mesh": -1.11, "parting_O1–P2_Å": 1.58, "bonded": "O to 2 Ru; P to 3 Ru"}, "top": {"eV_against_the_top_on_the_structures_mesh": 0.0, "parting_O1–P2_Å": 2.05, "bonded": "O to 3 Ru; P to 3 Ru"}, "after": {"eV_against_the_top_on_the_structures_mesh": -0.95, "parting_O1–P2_Å": 2.85, "bonded": "O to 3 Ru; P to 3 Ru"}}, "at_the_top": {"bonds_to_the_slab_Å": {"O1–Ru(s)": [2.09, 2.1, 2.16], "P2–Ru(s)": [2.23, 2.43, 2.91]}, "own_bonds_Å": {"O1–P2": 2.05, "P2–F3": 1.6, "P2–F4": 1.59}, "bader_charge_e": -0.73, "bader_charges_e": {"O1": -0.92, "P2": 1.76, "F3": -0.79, "F4": -0.78}, "work_function_eV": {"clean": 5.3, "with_it": 5.5}, "d_band_centre_of_the_bonded_atoms_when_clean_eV": -1.46, "largest_move_of_a_slab_atom_Å": 0.09, "wavenumbers_cm-1": "344i 66 105 135 192 210 269 323 425 461 756 799", "structure_Å": "O1 0.00 0.00 1.45; P2 1.45 1.37 1.93; F3 0.92 2.46 2.97; F4 1.86 0.36 3.08; Ru(s) -0.11 1.58 0.08; Ru(s) 1.30 -0.83 0.03; Ru(s) -1.45 -0.79 0.05; Ru(s) 2.66 1.59 0.07"}}, "run_times": ["a search for a fragment's poses with the learned potential PET-MAD (68 atoms): 348 s on 16 vCPUs (AMD EPYC).", "a search for a step's saddles with the learned potential PET-MAD (68 atoms): 876 s on 16 vCPUs (AMD EPYC).", "rev-vdW-DF2 search for a saddle and its ends in our DFT code, with the learned potential PET-MAD choosing the steps (68 atoms): 618 s on 16 vCPUs (AMD EPYC).", "rev-vdW-DF2 relaxation of a slab in our DFT code (64 atoms): 29 s on 16 vCPUs (AMD EPYC).", "rev-vdW-DF2 single point on a slab in our DFT code, with a search for lower electronic states, 3 runs (64 to 68 atoms): 16 to 310 s each on 16 vCPUs (AMD EPYC).", "r²SCAN+rVV10 single point on a slab in our DFT code, with a search for lower electronic states, 2 runs (64 to 68 atoms): 130 to 182 s each on 16 vCPUs (AMD EPYC).", "optB88-vdW single point on a slab in our DFT code, with a search for lower electronic states, 2 runs (64 to 68 atoms): 32 to 52 s each on 16 vCPUs (AMD EPYC).", "RPBE single point on a slab in our DFT code, with a search for lower electronic states, 2 runs (64 to 68 atoms): 24 to 58 s each on 16 vCPUs (AMD EPYC).", "searches for saddles and their ends with a learned potential, and not DFT (68 atoms): 18 s on one shared H100.", "rev-vdW-DF2 force constants of an adsorbate by finite differences in our DFT code (68 atoms): 387 s on 16 vCPUs (AMD EPYC)."]}